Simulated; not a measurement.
{"formula": "CaAl4S7", "space_group": "Pmn2_1", "property": "spin–orbit splittings at the band edges", "method": {"name": "r²SCAN with spin–orbit coupling", "program": "dft", "known_error": "In our tests on 11 semiconductors with no atom heavier than tellurium, r²SCAN's split-off energies were typically 5% under the measured ones (in Carrier and Wei, arXiv:cond-mat/0403409), while its gaps are usually too narrow, and its spin splittings have had only one test against measurement (Sakano et al., arXiv:1205.3005)."}, "notes": ["The bands, and so the gap, were made self-consistent with spin–orbit coupling, with no atom moved.", "Coordinates of k are in the reciprocal axes of the conventional cell.", "The remaining notes are on the crystal's structure and ground state.", "The gap in r²SCAN is typically 20 to 30% too narrow, by our tests."], "values": {"r²SCAN_gap_without_the_coupling_eV": 3.85, "r²SCAN_gap_with_the_coupling_eV": 3.85, "valence_top_at": "near k = (0, 0, 0.37)", "conduction_bottom_at": "Γ", "valence_spin_splitting_meV": 0, "conduction_spin_splitting_meV": 0, "conduction_spin_splitting_coefficient_α_eV_Å": "under 0.05"}, "structure": {"cell": {"a": 15.14, "b": 6.279, "c": 5.874}, "sites": [["Ca", "2a", 0, 0.0213, 0], ["Al", "4b", 0.1206, 0.659, 0.4579], ["Al", "4b", 0.2449, 0.179, 0.4716], ["S", "2a", 0, 0.8483, 0.5537], ["S", "4b", 0.1178, 0.3222, 0.5707], ["S", "4b", 0.1234, 0.6956, 0.0761], ["S", "4b", 0.2466, 0.8288, 0.5811]], "relaxed_in": "r²SCAN", "starting_structure": "a calculated one from the Alexandria database"}, "ground_state": {"method": "r²SCAN", "program": "dft", "energy_above_hull_meV_per_atom": 67, "magnetic_order": "none"}, "notes_on_the_results": {"notes": ["Without the coupling, neither edge is a threefold level that lies clear of the other bands, so no split-off energy is given.", "Spins at the valence edge: the band's two branches lie within 1 meV of each other. The edge lies 0.134 Å⁻¹ from the zone-boundary point k = (0, 0, 0.5), where time reversal makes them meet, and 58 meV higher than the band there. That is more than the splitting, so the edge has been moved by something else, and no linear coefficient describes it.", "Spins at the conduction edge: the band's two branches lie within 1 meV of each other. Near Γ they have no splitting that is linear in k, or one with a coefficient under 0.05 eV Å.", "The remaining notes are on the crystal's structure and ground state.", "Another structure of this formula, one built by analogy with a form of BaAl₄S₇, in space group Pmn2_1 too but with its atoms arranged differently, lies 15 meV per atom below the crystal."]}, "run_times": {"this_property": ["r²SCAN+SOC single point with band energies (24 atoms, 18 k-points, with a search for the band edges over many further k-points): 3.4 min on 16 vCPUs (Intel Xeon)."]}}